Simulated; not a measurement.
{"formula": "KCaP3O9", "space_group": "P-6c2", "property": "lattice thermal conductivity", "of": {"temperature_K": 300}, "method": {"name": "the phonons' Boltzmann equation by relaxation times, with three-phonon and isotope scattering, and wave-like tunnelling between branches, on forces from r²SCAN", "program": "The DFT code and phono3py 4.13, with our own scripts for the force constants", "known_error": "In our tests near 300 K, some in PBEsol, crystals that were too anharmonic for this method or had imaginary modes came out at 0.3 to 4 times the measured value."}, "notes": ["An element's sites are numbered in the order in which the structure lists them.", "The remaining notes are on the crystal's structure and ground state.", "The gap in r²SCAN is typically 20 to 30% too narrow, by our tests."], "caution": "Some of these results are doubtful; see the notes after them.", "structure": {"cell": {"a": 6.813, "c": 10.429}, "sites": [["K", "2a", 0, 0, 0], ["Ca", "2c", "1/3", "2/3", 0], ["P", "6k", 0.4352, 0.0641, 0.25], ["O", "6k", 0.4402, 0.3016, 0.25], ["O", "12l", 0.0541, 0.3845, 0.1275]], "relaxed_in": "r²SCAN", "starting_structure": "a measured one from the Crystallography Open Database"}, "values": {"conductivity_W_per_m_K": null}, "ground_state": {"method": "r²SCAN", "program": "dft", "energy_above_hull_meV_per_atom": 1, "magnetic_order": "none"}, "notes_on_the_results": {"notes": ["The conductivity isn't settled, since the fitted force constants give imaginary phonons, among them one of 11i cm⁻¹ at M (in the Brillouin zone of P-6c2), with 90% of its kinetic energy on O (70% on O2 and 20% on O1), so the crystal may be unstable at 0 K in this method, though the error from the fit or the k-points can be as large in a soft mode.", "With the imaginary modes simply left out, phono3py gives 0.79 W/(m K) at 300 K, as a mean over directions, with principal values from 0.74 to 0.91. That is by relaxation times and tunnelling, and without four-phonon scattering. It may be far off, and counts as no value. In our test in DFT, five real crystals with modes of up to 110i cm⁻¹ came out at 0.3 to 1.9 times their measured conductivities.", "In its harmonic spectrum, by frozen waves, a mode at Γ or on the zone's boundary is too soft, beside the calculation's noise, to be sure of its frequency or that it's real."]}, "run_times": {"this_property": ["Drawing of randomly displaced supercells: 3 s on 4 vCPUs (AMD EPYC).", "r²SCAN single point, 44 runs: from 9 s (140 atoms, 1 k-point) to 75 s (140 atoms, 4 k-points) on 16 vCPUs, summing to 12 min.", "r²SCAN single point, 10 runs: from 7 s (84 atoms, 1 k-point) to 21 s (84 atoms, 2 k-points) on 4 vCPUs (AMD EPYC), summing to 2.7 min.", "r²SCAN DFPT permittivity and Born charges with their ground state (28 atoms, 48 k-points, further k-points of its own for the field's response): 15 s on 16 vCPUs (AMD EPYC).", "phono3py, harmonic phonons, after a fit of force constants to given forces (28 atoms, 245 q-points): 61 s on 16 vCPUs (AMD EPYC).", "phono3py, phonon Boltzmann transport by relaxation times with three-phonon scattering, after a fit of force constants to given forces (28 atoms, 245 q-points): 3.6 min on 16 vCPUs (AMD EPYC).", "Together these used 4.7 vCPU-hours."]}}